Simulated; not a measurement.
{"formula": "Cd3ZnTe4", "space_group": "P-43m", "property": "Pockels effect", "method": {"name": "r²SCAN perturbation theory for χ⁽²⁾, the Raman tensors and the Born charges, and r²SCAN+rVV10 finite displacements for the vibrations at Γ, in a clamped cell at 0 K and at low optical frequency", "program": "The DFT code, with our own scripts for combining those by Veithen, Gonze and Ghosez's formula", "known_error": "In our tests on three crystals whose gaps in r²SCAN are under 1.5 eV, CdSe's r was 0.9 times the measured one, GaAs's 1.4 times, and CuCl's had the wrong sign."}, "notes": ["r is in Voigt's notation, with x, y and z along a, b and c. Symmetry gives the entries that aren't listed, and all change sign in the inverted crystal.", "Each largest value is over all polarisations of the light and directions of the field. The field's sense, which isn't given, is the one that makes r positive, and its parts' signs follow that.", "A field E changes the refractive index n by −n³rE/2.", "A direction in square brackets is a lattice vector's.", "The values leave out spin–orbit coupling.", "The remaining notes are on the crystal's structure and ground state.", "The gap in r²SCAN+rVV10 is typically 20 to 30% too narrow, by our tests.", "With spin–orbit coupling a gap in r²SCAN+rVV10 is usually too narrow, so it needn't be nearer the real one than the gap without."], "structure": {"cell": {"a": 6.406}, "sites": [["Cd", "3c", 0, 0.5, 0.5], ["Zn", "1a", 0, 0, 0], ["Te", "4e", 0.2393, 0.2393, 0.2393]], "relaxed_in": "r²SCAN+rVV10", "starting_structure": "an ordered model of a disordered alloy, made by putting other elements into a structure from the Materials Project or the Crystallography Open Database and relaxing it with the learned potential PET-OMat"}, "values": {"largest_r_pm_per_V": 5.88, "largest_n3r_pm_per_V": 123, "largest_n3r_over_the_permittivity_along_the_field_pm_per_V": 11.7, "of_the_largest_r": {"light_polarised": "along [111]", "field": "along [111]", "electrons_part_pm_per_V": 5.18, "ions_part_pm_per_V": 0.7, "clamped_permittivity_along_the_field": 10.5, "vibrations_that_give_most": [{"frequency_cm-1": 144, "part_pm_per_V": 0.23, "kinetic_energy": "55% on Te and 45% on Cd"}, {"frequency_cm-1": 166, "part_pm_per_V": 0.18, "kinetic_energy": "67% on Zn and 33% on Te"}, {"frequency_cm-1": 41, "part_pm_per_V": 0.16, "kinetic_energy": "42% on Te, 38% on Cd and 20% on Zn"}]}, "r_pm_per_V": {"r41": -5.09}, "electrons_parts_pm_per_V": {"r41": -4.49}, "ions_parts_pm_per_V": {"r41": -0.6}, "refractive_index": 2.755}, "ground_state": {"method": "r²SCAN+rVV10", "program": "dft", "energy_above_hull_meV_per_atom": 8, "magnetic_order": "none"}, "notes_on_the_results": {"notes": ["The electrons' response keeps r²SCAN's own gap, which is about 1.3 eV on its k-mesh, though a mesh can miss the band edges. The cell is clamped, as above its acoustic resonances, so the part that a piezoelectric strain adds is left out.", "The product n³r is largest for about the same light and field as r.", "The ratio of n³r to the clamped permittivity along the field is largest for about the same light and field as r."]}, "run_times": {"this_property": ["r²SCAN DFPT Raman tensors and χ⁽²⁾ with their ground state (8 atoms, 4×4×4 k-mesh, 8×8×8 k-mesh for the density and further k-points of its own for the field's response): 5.7 min on 16 vCPUs (Intel Xeon).", "r²SCAN+rVV10 finite-difference Γ-point phonons with their ground state (8 atoms, 5×5×5 k-mesh): 32 s on 16 vCPUs (AMD EPYC).", "r²SCAN DFPT permittivity and Born charges with their ground state (8 atoms, 5×5×5 k-mesh, 7×7×7 k-mesh for the density and further k-points of its own for the field's response): 44 s on 16 vCPUs (AMD EPYC).", "Together these used 1.9 vCPU-hours."]}}